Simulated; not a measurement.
{"formula": "Ba3Ge2Sb2", "space_group": "Immm", "property": "relaxed structure and formation energy", "method": {"name": "r²SCAN+rVV10", "program": "dft"}, "notes": ["A learned potential took the relaxation's first steps, and DFT finished it. No distortion of lower symmetry was looked for, except any that an order of spins or orbitals brings, so the crystal may be unstable against one.", "The values with spin–orbit coupling rest on a further run, with no atom moved. All the others leave it out.", "The hull is built from a list of measured and predicted phases of these elements, in the same method. Most of those were relaxed by a learned potential and then loosely by DFT, which in a few left the potential's cell as it was.", "The states at the Fermi level are averaged over about 0.1 eV.", "A label such as Ba1 counts that element's sites, in the structure's order.", "The formation energy is relative to bcc Ba, diamond Ge and rhombohedral Sb.", "Our list of phases has no other structure of this formula, so none was compared."], "values": {"formation_energy_eV_per_atom": -0.847, "energy_above_hull_meV_per_atom": 137, "cohesive_energy_eV_per_atom": 3.76, "band_gap_eV": 0.0, "states_at_fermi_level_per_eV_per_atom": 0.44, "unenhanced_sommerfeld_coefficient_mJ_per_K2_per_mol_of_atoms": 1.04, "density_g_per_cm3": 5.43, "volume_Å3_per_atom": 34.97, "magnetic_order": "none", "formation_energy_with_spin_orbit_eV_per_atom": -0.85, "band_gap_with_spin_orbit_eV": 0.0, "states_at_fermi_level_with_spin_orbit_per_eV_per_atom": 0.44, "dimensions_of_bonding": 3, "is_polar": false, "nearest_neighbours_Å": {"Ge–Ge": 2.62, "Ge–Sb": 2.86, "Ba–Ge": 3.35, "Ba–Sb": 3.6}, "neighbours": {"Ba1": "4 Sb at 3.71 Å, 8 Ge at 3.75 Å and 4 Ba at 4.33 Å", "Ba2": "2 Ge at 3.35 Å, 5 Sb (4 at 3.60 and 1 at 3.61 Å) and 2 Ba at 4.33 Å", "Ge": "1 Ge at 2.62 Å, 2 Sb at 2.86 Å and 6 Ba (2 at 3.35 and 4 at 3.75 Å)", "Sb": "2 Ge at 2.86 Å (120° apart) and 7 Ba (4 at 3.60, 1 at 3.61 and 2 at 3.71 Å)"}, "lowest_mixture_of_other_formulas": [{"formula": "Ba5Sb4", "space_group": "Cmce", "share_of_atoms": 0.643, "formation_energy_eV_per_atom": -1.316, "structure_is_from": "the Materials Project"}, {"formula": "BaGe2", "space_group": "Pnma", "share_of_atoms": 0.214, "formation_energy_eV_per_atom": -0.644, "structure_is_from": "the Materials Project"}, {"formula": "Ge", "share_of_atoms": 0.143}], "energy_above_that_mixture_meV_per_atom": 137}, "structure": {"cell": {"a": 4.952, "b": 4.984, "c": 19.835}, "sites": [["Ba", "2a", 0, 0, 0], ["Ba", "4j", 0.5, 0, 0.1793], ["Ge", "4i", 0, 0, 0.4339], ["Sb", "4j", 0.5, 0, 0.3614]], "relaxed_in": "r²SCAN+rVV10", "before_relaxation": {"source": "a calculated one from the Alexandria database", "space_group": "Immm", "cell": {"a": 5.027, "b": 5.029, "c": 20.088}, "sites": [["Ba", "2a", 0, 0, 0], ["Ba", "4j", 0.5, 0, 0.1796], ["Ge", "4i", 0, 0, 0.4335], ["Sb", "4j", 0.5, 0, 0.3619]]}}, "notes_on_the_results": {"notes": ["No lower state came from starting with parallel or opposed spins."], "on_the_method": {"known_error": "On compounds with a large volume per atom in our tests, it missed measured formation enthalpies by 0.06 eV per atom and volumes by 1.7% on average. Its competing phases and elements may have used any of our builds. Put on one zero, their energies agreed within 0.13 meV per atom in nine of ten, but about one magnetic run in fifty ended in another state."}}, "run_times": {"relaxation_and_ground_state": ["The learned potential PET-MAD, first guess at the structure, which DFT may not use (7 atoms): 11 s on 4 vCPUs (AMD EPYC).", "r²SCAN+rVV10 single point, 8 runs (7 atoms): from 9 s (147 k-points, light settings) to 23 s (147 k-points, spin-polarised, light settings) on 4 vCPUs (Intel Xeon), summing to 1.9 min.", "r²SCAN+rVV10 single point, 4 runs (14 atoms, spin-polarised, light settings): from 6 s (64 k-points) to 21 s (98 k-points) on 16 vCPUs, summing to 55 s.", "r²SCAN+rVV10 relaxation, 2 runs (7 atoms): 10 s (160 k-points, 9 steps) and 11 s (392 k-points, 8 steps) on 16 vCPUs (AMD EPYC).", "r²SCAN+rVV10 single point with band energies (7 atoms, 240 k-points, bands at 220 k-points): 16 s on 16 vCPUs (Intel Xeon).", "r²SCAN+rVV10 single point with density of states (7 atoms, 64 k-points, 512-point k-mesh for the density of states): 9 s on 16 vCPUs (Intel Xeon).", "r²SCAN+rVV10+SOC single point with density of states (7 atoms, 64 k-points, 512-point k-mesh for the density of states): 20 s on 16 vCPUs (Intel Xeon).", "Together these used 41 vCPU-minutes."]}}